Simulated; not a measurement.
{"formula": "C12H13N3S", "space_group": "P-1", "property": "relaxed structure and formation energy", "method": {"name": "r²SCAN+rVV10", "program": "dft", "known_error": "On molecular and organic crystals with hydrogen in our tests, none with a Hubbard U, it put 14 formation energies 0.1 eV per atom below their measured enthalpies, and made volumes 5% too small, on average. Its competing phases and elements may have used any of our builds. Put on one zero, their energies agreed within 0.13 meV per atom in nine of ten, but about one magnetic run in fifty ended in another state."}, "notes": ["The hull is built from a list of measured and predicted phases of these elements, in the same method. Most of those were relaxed by a learned potential and then loosely by DFT, which in a few left the potential's cell as it was.", "The formation energy leaves out zero-point energy, which matters with so much hydrogen.", "The cohesive energy is relative to free atoms, and not to free molecules.", "An organic compound can lie far above the hull and still keep, since its bonds change only over high barriers.", "The groups are judged by their atoms' distances, and leave out bonds to metals.", "A label such as C1 counts that element's sites, in the structure's order.", "The formation energy is relative to graphite, H₂ molecules, N₂ molecules and orthorhombic S₈.", "Our list of phases has no other structure of this formula, so none was compared.", "In a crystal of molecules, the gap in r²SCAN+rVV10 was typically 35 to 45% narrower than by G₀W₀ in our tests."], "structure": {"cell": {"a": 5.941, "b": 7.135, "c": 13.182, "alpha": 100.16, "beta": 92.89, "gamma": 92.93}, "sites": [["C", "2i", 0.0188, 0.2231, 0.3189], ["C", "2i", 0.0314, 0.2355, 0.4295], ["C", "2i", 0.1158, 0.839, 0.9074], ["C", "2i", 0.1179, 0.3389, 0.7782], ["C", "2i", 0.1909, 0.2669, 0.2627], ["C", "2i", 0.2116, 0.2449, 0.5015], ["C", "2i", 0.2223, 0.2527, 0.6913], ["C", "2i", 0.2272, 0.3507, 0.8749], ["C", "2i", 0.4208, 0.3421, 0.3079], ["C", "2i", 0.4311, 0.1754, 0.7002], ["C", "2i", 0.4382, 0.2772, 0.885], ["C", "2i", 0.4614, 0.8112, 0.2025], ["H", "2i", 0.0437, 0.601, 0.2307], ["H", "2i", 0.1457, 0.825, 0.7182], ["H", "2i", 0.1357, 0.8552, 0.9912], ["H", "2i", 0.1521, 0.9773, 0.8854], ["H", "2i", 0.148, 0.4199, 0.9428], ["H", "2i", 0.2323, 0.7367, 0.8724], ["H", "2i", 0.2987, 0.8716, 0.1959], ["H", "2i", 0.3921, 0.2477, 0.4957], ["H", "2i", 0.4066, 0.4571, 0.3737], ["H", "2i", 0.5199, 0.3991, 0.2515], ["H", "2i", 0.4784, 0.7122, 0.039], ["H", "2i", 0.5109, 0.1079, 0.6323], ["H", "2i", 0.4853, 0.7682, 0.6643], ["N", "2i", 0.1118, 0.7582, 0.4203], ["N", "2i", 0.1154, 0.248, 0.5926], ["N", "2i", 0.1628, 0.767, 0.5181], ["S", "2i", 0.1715, 0.2468, 0.1285]], "relaxed_in": "r²SCAN+rVV10", "before_relaxation": {"source": "a measured one from the Crystallography Open Database", "space_group": "P-1", "cell": {"a": 5.934, "b": 7.38, "c": 13.289, "alpha": 99.42, "beta": 93.19, "gamma": 92.21}, "sites": [["C", "2i", 0.0233, 0.2149, 0.3212], ["C", "2i", 0.0368, 0.229, 0.432], ["C", "2i", 0.1192, 0.8462, 0.9028], ["C", "2i", 0.1217, 0.3422, 0.7777], ["C", "2i", 0.1881, 0.2652, 0.265], ["C", "2i", 0.2155, 0.2403, 0.5037], ["C", "2i", 0.226, 0.2525, 0.6938], ["C", "2i", 0.2289, 0.3547, 0.8746], ["C", "2i", 0.4142, 0.3506, 0.3088], ["C", "2i", 0.433, 0.1734, 0.705], ["C", "2i", 0.4377, 0.279, 0.8871], ["C", "2i", 0.4616, 0.8116, 0.1976], ["H", "2i", 0.02, 0.6011, 0.2335], ["H", "2i", 0.115, 0.8414, 0.7093], ["H", "2i", 0.137, 0.863, 0.9765], ["H", "2i", 0.144, 0.968, 0.8821], ["H", "2i", 0.157, 0.4176, 0.9294], ["H", "2i", 0.23, 0.766, 0.8725], ["H", "2i", 0.319, 0.874, 0.1918], ["H", "2i", 0.371, 0.2378, 0.4973], ["H", "2i", 0.391, 0.4468, 0.3643], ["H", "2i", 0.491, 0.405, 0.2552], ["H", "2i", 0.491, 0.7065, 0.0445], ["H", "2i", 0.497, 0.1085, 0.6461], ["H", "2i", 0.497, 0.742, 0.6675], ["N", "2i", 0.1087, 0.7638, 0.4191], ["N", "2i", 0.1196, 0.2444, 0.5942], ["N", "2i", 0.1592, 0.7742, 0.5173], ["S", "2i", 0.1653, 0.2443, 0.1312]]}}, "values": {"formation_energy_eV_per_atom": 0.021, "energy_above_hull_meV_per_atom": 236, "cohesive_energy_eV_per_atom": 4.82, "band_gap_eV": 2.89, "gap_is_direct": false, "least_direct_gap_eV": 2.9, "density_g_per_cm3": 1.4, "volume_Å3_per_atom": 9.45, "magnetic_order": "none", "covalent_groups_of_non_metals_per_formula_unit": {"C12H13N3S": 1}, "dimensions_of_bonding": 0, "is_polar": false, "nearest_neighbours_Å": {"C–H": 1.08, "N–N": 1.3, "C–C": 1.35, "C–N": 1.35, "C–S": 1.75}, "neighbours": {"C1, C4, C8, C10, C11 and C12": "1 H at 1.08 to 1.09 Å and 2 C at 1.35 to 1.44 Å (C–C–C 119 to 125°)", "C2 and C7": "1 N at 1.38 to 1.41 Å and 2 C at 1.39 to 1.44 Å", "C3": "3 H at 1.09 Å and 1 S at 1.79 Å", "C5": "2 C at 1.35 and 1.50 Å (124° apart) and 1 S at 1.75 Å", "C6": "1 H at 1.08 Å, 1 N at 1.35 Å and 1 C at 1.39 Å (N–C–C 105°)", "C9": "3 H at 1.09 Å and 1 C at 1.50 Å", "H1, H2, H3, H4, H5, H6, H7, H8, H9, H10, H11, H12 and H13": "1 C at 1.08 to 1.09 Å", "N1": "2 N at 1.30 and 1.35 Å (107° apart)", "N2": "1 N at 1.35 Å and 2 C at 1.35 and 1.41 Å", "N3": "1 N at 1.30 Å and 1 C at 1.38 Å (N–N–C 110°)", "S": "2 C at 1.75 and 1.79 Å (104° apart)"}, "lowest_mixture_of_other_formulas": [{"formula": "C", "share_of_atoms": 0.397}, {"formula": "(NH4)2S", "space_group": "Fm-3m", "share_of_atoms": 0.379, "formation_energy_eV_per_atom": -0.377, "structure_is_from": "OQMD"}, {"formula": "NH3", "space_group": "P2_13", "share_of_atoms": 0.138, "formation_energy_eV_per_atom": -0.365, "structure_is_from": "the Materials Project"}, {"formula": "CH4", "space_group": "I-43m", "share_of_atoms": 0.086, "formation_energy_eV_per_atom": -0.258, "structure_is_from": "the Materials Project"}], "energy_above_that_mixture_meV_per_atom": 236}, "measured": ["Measured at 100 K: a = 5.934 Å, b = 7.380 Å, c = 13.289 Å, α = 99.42°, β = 93.19° and γ = 92.21° (Lumpi et al., Crystal Growth & Design, 2014; COD 4510210). The relaxed volume is 4.2% smaller. In the measured cell, the relaxed fractional coordinates put every atom but H within 0.09 Å of its measured place, and every H within 0.26 Å. A measured place of H is often rough, above all where it was found with X-rays, which hardly see H and put it too near the atom that it is bonded to."], "notes_on_the_results": {"notes": ["DFT reaches this structure both by itself and after a learned potential has taken the relaxation's first steps. No distortion of lower symmetry was looked for, except any that an order of spins or orbitals brings, so the crystal may be unstable against one.", "The strongest bonds, judged by their lengths, form separate C₁₂H₁₃N₃S groups, and the shortest contact between those is H–H at 2.21 Å. Between atoms other than H it is C–N at 3.27 Å.", "No moments survive from a start with parallel spins.", "The band gap is indirect, from the zone-boundary point k = (0.5, 0, −0.5) to a point near k = (0.28, −0.33, 0). The least direct gap lies at a point near k = (−0.36, 0.37, 0.04). Here k is in the reciprocal axes of the conventional cell."]}, "run_times": {"relaxation_and_ground_state": ["The learned potential PET-MAD, first guess at the structure, which DFT may not use (58 atoms): 48 s on 4 vCPUs (AMD EPYC).", "r²SCAN+rVV10 single point, 2 runs (58 atoms, 18 k-points, spin-polarised): 18 to 26 s each on 16 vCPUs (Intel Xeon).", "r²SCAN+rVV10 relaxation, 5 runs (58 atoms): from 20 s (24 k-points, 2 steps) to 66 s (12 k-points, 13 steps) on 16 vCPUs (Intel Xeon), summing to 3.6 min.", "r²SCAN+rVV10 single point with band energies, 2 runs (58 atoms, 24 k-points): 19 s (bands at 48 k-points) and 85 s (bands at 105 k-points) on 16 vCPUs (Intel Xeon).", "Together these used 1.7 vCPU-hours."]}}